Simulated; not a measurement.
{"formula": "NdAuAl", "space_group": "Pnma", "property": "surface energy and work function", "of": {"face": "(1 0 1)", "termination": "Nd, with NdAu at 0.10 Å beneath it as cut"}, "method": {"name": "r²SCAN on a slab", "program": "our DFT code", "known_error": "In our r²SCAN tests, work functions were 0.2 eV too low on average and up to 0.7 (37 faces of 16 crystals), and five elements' mean surface energies within 21% of measurement; compounds' are untested."}, "notes": ["The surface stress is rough: in our test on one face of a metal, it went from 0.8 to 1.9 N/m with the mesh and the thickness.", "The cut breaks 12.2 Nd–Al (3.32 to 3.42 Å), 12.2 Nd–Au (3.11 to 3.34 Å), 12.2 Nd–Nd (3.80 to 3.85 Å) and 4.1 Au–Al (2.71 Å) bonds per nm², for the two new faces together.", "The slab is bare and stoichiometric. A learned potential (PET-OMat) chose its cut and starting positions, from which r²SCAN relaxed it. A reconstruction may have been missed, and no other thickness was tried.", "The values leave out spin–orbit coupling.", "The remaining notes are on the crystal's structure and ground state.", "Nd is calculated as trivalent, with its 4f electrons held in the core, so their moment and levels are left out. Its PAW file is pslibrary's, regenerated with an added f projector that was set by agreement with VASP.", "The ground state's values with spin–orbit coupling are our DFT code's without it, plus the changes that VASP finds in r²SCAN, since our DFT code can't add it with our PAW files that hold 4f electrons in the core."], "caution": "The crystal's structure or ground state is in some doubt; see the notes after the results.", "values": {"surface_energy_J_per_m2": 0.97, "work_function_eV": 2.84, "tensile_surface_stress_averaged_over_directions_N_per_m": 0.8, "outer_atoms_move_out_from_slab_middle_A": {"Nd": -0.1}}, "structure": {"cell": {"a": 7.501, "b": 4.561, "c": 7.789}, "sites": [["Nd", "4c", 0.0095, 0.25, 0.195], ["Au", "4c", 0.2975, 0.25, 0.9078], ["Al", "4c", 0.1728, 0.25, 0.5807]], "relaxed_in": "r²SCAN", "starting_structure": "a calculated one from the Materials Project", "slab": {"atoms": 24, "thickness_A": 10.8, "surface_cell": {"a": 4.56, "b": 10.81, "gamma": 90.0}}}, "ground_state": {"method": "r²SCAN", "program": "our DFT code", "energy_above_hull_meV_per_atom": 0, "magnetic_order_without_4f_moments": "none"}, "notes_on_the_results": {"notes": ["The remaining notes are on the crystal's structure and ground state.", "Learned potentials relaxed some other structures of this formula and put them higher, and DFT didn't calculate them, so one may still be lower."]}, "run_times": {"this_property": ["The learned potential PET-OMat, first guess at the structure, which DFT may not use (12 atoms): 11 s on 4 vCPUs (AMD EPYC).", "The learned potential PET-OMat, screening and relaxations of candidate slabs, 3 runs (at most 112 atoms): from 41 s (1 face) to 4.2 min (14 faces) on 16 vCPUs (AMD EPYC), summing to 5.7 min.", "Our DFT code, r²SCAN relaxation in a fixed cell, 3 runs (24 atoms, cell with vacuum): from 47 s (40 k-points, 5 steps) to 1.7 min (40 k-points, 6 steps) on 16 vCPUs (Intel Xeon), summing to 3.4 min.", "Our DFT code, r²SCAN single point, 6 runs: from 15 s (12 atoms, 864 k-points) to 51 s (24 atoms, 96 k-points, cell with vacuum) on 16 vCPUs, summing to 3.1 min.", "Together these used 3.3 vCPU-hours.", "These runs were for 3 cuts of its faces together."]}}